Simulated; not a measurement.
{"conductor": "RuAl (CsCl type)", "grain_boundary": "asymmetric 52.2° boundary (3 -4 0)/(2 -11 10) (Σ75)", "guest": "N", "series": ["3.0 guests per nm² at the asymmetric 52.2° boundary (3 -4 0)/(2 -11 10) (Σ75) of RuAl (CsCl type)"], "method_of_the_energies": "Plane-wave PAW DFT in our DFT code, at 0 K, without vibrations or spin–orbit coupling. The periodic cell has 318 atoms, and two boundaries about 16 Å apart, which an inversion makes alike. r²SCAN relaxed its atoms (to 0.015 eV/Å, on a coarser mesh, and without the program's test for saddles) and its third vector. The energies are single points on a mesh of 16 k-points in the whole zone, in a single layer along the normal, with a Gaussian smearing of 0.15 eV extrapolated to none, and with the search for lower electronic states on. Those in PBEsol and RPBE are on r²SCAN's structures, scaled evenly to each method's own bulk volume. The plane waves fade out smoothly around 540 eV in r²SCAN, 510 eV in PBEsol and 510 eV in RPBE. The segregation energy is the mean cost of moving a guest to the boundary from the perfect crystal, so a negative one favours the boundary. In the perfect crystal the guest is taken as an added atom, and has the lowest of 1 form that r²SCAN relaxed, in holes that a learned potential proposed. That cell is fixed, and has 144 sites and 70 k-points. Any of the host's formula units that are gained or lost count at the bulk's energy. The clean boundary has the same cutoffs and k-points.", "method_of_the_resistance": "Landauer transmission at zero bias between two semi-infinite perfect crystals, from plane-wave PAW DFT in our DFT code, in r²SCAN, PBEsol and LAK (the meta-GGA of Lebeda, Aschebrock and Kümmel), all on one structure. The junction's potential comes from a slab of 462 atoms, with about 15 Å or more of each crystal, k-points that span 38 Å or more, a Gaussian smearing of 0.1 eV and no search for lower electronic states. Each crystal's potential comes from a bulk run of its own. The plane waves fade out smoothly around 540 eV in r²SCAN, 510 eV in PBEsol and 570 eV in LAK. The conductance per area, G, is averaged over the electrons' energies at 300 K, with the atoms at rest, and is summed over 50 inequivalent k-points in r²SCAN, on a fixed mesh of 12×8. With G₁ and G₂ the perfect crystals' ballistic conductances, the specific resistance is 1/G − (1/G₁ + 1/G₂)/2, a formula that takes the arriving electrons' directions to be randomised. 1 fΩ m² is 10⁻¹⁵ Ω m². The junction is one boundary of the periodic cell, cut midway to the next on each side, and not relaxed again. The program's second, refined self-consistent run was left out.", "structure_found_by": "The clean boundary is the lowest that r²SCAN relaxed after a search on learned potentials. Each of its repeats was given 4 guests. 4 independent searches, and one more from their best, made 8,259 trials on the learned NEP89 and PET-MAD-XS, many with annealing, that varied the guests' places and the host's atoms. The learned PET-MAD ranked the best, and another learned potential annealed the lowest again. r²SCAN relaxed 20 candidates, and this is the lowest that ended soundly, as the relaxation's mesh ranked them. No larger repeat was tried, and the search kept the boundary to a layer about 10 Å thick. The host could rebuild, so the added resistance includes any change of the host's own form, and the segregation energy any gain that the clean boundary's search had missed.", "tests": "For three lone O and C atoms at such boundaries in Ru and Cu, finer meshes at the boundary changed the segregation energy by at most 0.025 eV (2.5%). A finer sum over k-points, with 15 Å of each crystal in place of 11, changed the added resistance by at most 3% of itself. Thicker grains weren't tested with a guest. Without one, grains about 1.7 times as thick changed the resistance by 7% in MoSi2, by 4% in Cu and by under 2% in seven other conductors. On 15 ordered grain boundaries in 11 conductors, 25 Å of each crystal in the slab changed the resistance by at most 0.5%. As a second code, SIESTA with TBtrans repeated 21 of our smaller general boundaries and faults in PBEsol, on the same structures and by the same formula. Of those, 9 had guests, and all were drawn at random. Our DFT code's whole resistance differed from SIESTA's by a median 0.9%, and by at most 19%.", "lab_check": "We found no usable measurement of what a known amount of an impurity adds to a boundary's resistance. On elemental metals' clean boundaries this method missed its lab check, as in earlier studies, since real polycrystals resisted up to several times as much. These energies haven't been compared with measurements.", "geometry": {"chosen": "At random, from the boundaries with unlike planes on the two sides that fit a small periodic cell, are turned by over 15° and lie over 10° from a symmetric one, leaving out those near Σ3 to Σ11. It stands for a general boundary, but isn't a draw from a real film's.", "lower grain": {"plane": "(3 -4 0)", "along_x": "[0 0 -1]"}, "upper grain": {"plane": "(2 -11 10)", "along_x": "[-1 -2 -2]"}, "disorientation_deg": 52.2, "that_smallest_equivalent_rotation's_axis_from_the_boundary's_normal_deg": 90, "sigma": 75, "largest_strain_of_either_grain_in_the_plane_percent": 0.0, "r²SCAN_lattice_constants_A": [2.983, 2.983, 2.983]}, "doubts": ["Some of these results are doubtful; see the notes after them."], "guests_per_nm2": 3.0, "segregation_energy_eV": {"r²SCAN": -0.72, "PBEsol": -0.81, "RPBE": -0.72}, "resistance": {"r²SCAN": {"specific_resistance_fOhm_m2": 1.71, "conductance_per_fOhm_m2": 0.4092, "perfect_crystal's_ballistic_conductance_per_fOhm_m2": {"lower grain": 1.36, "upper grain": 1.36}, "percent_of_channels_reflected": {"lower grain": 69.9, "upper grain": 70.0}, "percent_that_must_reflect_for_want_of_a_channel_at_the_same_wavevector_of_this_cell": {"lower grain": 4.0, "upper grain": 4.0}, "change_in_the_resistance_on_every_other_k_point_percent": -0.6}, "PBEsol": {"specific_resistance_fOhm_m2": 1.62, "conductance_per_fOhm_m2": 0.4255, "perfect_crystal's_ballistic_conductance_per_fOhm_m2": {"lower grain": 1.36, "upper grain": 1.37}, "percent_of_channels_reflected": {"lower grain": 68.7, "upper grain": 68.9}, "percent_that_must_reflect_for_want_of_a_channel_at_the_same_wavevector_of_this_cell": {"lower grain": 4.0, "upper grain": 4.0}, "change_in_the_resistance_on_every_other_k_point_percent": -0.3}, "LAK": {"specific_resistance_fOhm_m2": 1.8, "conductance_per_fOhm_m2": 0.3939, "perfect_crystal's_ballistic_conductance_per_fOhm_m2": {"lower grain": 1.35, "upper grain": 1.36}, "percent_of_channels_reflected": {"lower grain": 70.9, "upper grain": 71.0}, "percent_that_must_reflect_for_want_of_a_channel_at_the_same_wavevector_of_this_cell": {"lower grain": 4.0, "upper grain": 4.0}, "change_in_the_resistance_on_every_other_k_point_percent": 0.2}}, "its_range_across_methods_as_percent_of_their_mean": 10.8, "resistivity_that_one_such_boundary_across_a_line_every_10_nm_would_add_uOhm_cm": {"r²SCAN": 17.1, "PBEsol": 16.2, "LAK": 18.0}, "the_clean_boundary": {"r²SCAN_energy_J_m2": 1.7, "specific_resistance_fOhm_m2": {"r²SCAN": 1.34, "PBEsol": 1.28, "LAK": 1.41}}, "added_resistance": {"fOhm_m2": {"r²SCAN": 0.368, "PBEsol": 0.338, "LAK": 0.388}, "as_percent_of_the_clean": {"r²SCAN": 27.5, "PBEsol": 26.4, "LAK": 27.5}, "agreement": "Every method has the resistance rise.", "fOhm_m2_on_every_other_k_point": {"r²SCAN": 0.367, "PBEsol": 0.34, "LAK": 0.391}}, "the_boundary": {"about": "In r²SCAN, against the perfect crystal with as many atoms. An atom is disturbed if its dozen or so nearest neighbours lie, as a root mean square, over 0.26 Å from their places on either side, where one of the wrong element counts as missing. Those counts, the distances and the holes are of the host's atoms alone. A guest's neighbours reach to 1.25 times its shortest bond to another element, allowing for the atoms' sizes.", "guests": [{"height_over_the_boundary's_plane_A": 0.7, "neighbours_A": [["Ru", 1.95], ["Ru", 1.99], ["Ru", 2.01], ["Al", 2.02], ["Al", 2.1], ["Ru", 2.15]], "Voronoi_volume_A3": 8.9, "Bader_charge_e": -1.54}, {"height_over_the_boundary's_plane_A": 0.4, "neighbours_A": [["Ru", 1.93], ["Ru", 2.04], ["Ru", 2.07], ["Al", 2.08], ["Ru", 2.23]], "Voronoi_volume_A3": 10.7, "Bader_charge_e": -1.21}, {"height_over_the_boundary's_plane_A": -0.4, "neighbours_A": [["Ru", 1.96], ["Ru", 1.98], ["Ru", 1.99], ["Ru", 1.99], ["Al", 2.04], ["Al", 2.08]], "Voronoi_volume_A3": 8.2, "Bader_charge_e": -1.51}, {"height_over_the_boundary's_plane_A": 0.8, "neighbours_A": [["Al", 1.93], ["Al", 1.98], ["Ru", 2.06], ["Ru", 2.22], ["Ru", 2.22], ["Ru", 2.23]], "Voronoi_volume_A3": 9.8, "Bader_charge_e": -1.65}], "the_guest_in_the_bulk": {"sort": "an added atom", "neighbours_A": [["Al", 1.82], ["Al", 1.82], ["Ru", 2.1], ["Ru", 2.1], ["Ru", 2.1], ["Ru", 2.1]], "Voronoi_volume_A3": 8.1, "Bader_charge_e": -1.76}, "with_the_guests": {"repeat's_area_A2": 133.5, "excess_volume_A3_per_A2": 0.47, "disturbed_atoms_per_nm2": 38.2, "thickness_of_their_layer_A": 5.9, "change_in_pairs_within_2.78_A_per_nm2": {"Al–Al": 8.2, "Al–Ru": -32.2, "Ru–Ru": 8.2}, "shortest_distances_A": {"Al–Al": {"here": 2.5, "in_the_bulk": 2.98}, "Al–Ru": {"here": 2.39, "in_the_bulk": 2.58}, "Ru–Ru": {"here": 2.52, "in_the_bulk": 2.98}}, "roomiest_hole's_distance_to_its_atoms_A": {"here": 2.2, "in_the_bulk": 1.67}}, "clean": {"repeat's_area_A2": 133.5, "excess_volume_A3_per_A2": 0.36, "disturbed_atoms_per_nm2": 35.2, "thickness_of_their_layer_A": 5.2, "change_in_pairs_within_2.78_A_per_nm2": {"Al–Al": 6.7, "Al–Ru": -33.0, "Ru–Ru": 10.5}, "shortest_distances_A": {"Al–Al": {"here": 2.46, "in_the_bulk": 2.98}, "Al–Ru": {"here": 2.38, "in_the_bulk": 2.58}, "Ru–Ru": {"here": 2.37, "in_the_bulk": 2.98}}, "roomiest_hole's_distance_to_its_atoms_A": {"here": 2.21, "in_the_bulk": 1.67}}}, "structure": {"repeat_in_the_plane_A": [[8.9491, 0.0, 0.0], [-2.983, 14.9152, 0.0]], "lower_crystal": {"fills_the_heights_below_A": -0.149, "vectors_A": [[-2.983, 0.0, 0.0], [0.0, -14.9152, 0.0], [0.0, -4.1763, 0.5966]], "atoms_A": [["Ru", 4.475, 7.458, 0.0], ["Al", 2.983, 9.546, -0.298]]}, "atoms_between_A": [["Ru", 4.478, 7.457, -0.004], ["Ru", -1.492, 7.458, 0.0], ["Ru", 1.488, 7.458, 0.004], ["Al", 5.969, 5.361, 0.252], ["Al", 2.981, 5.363, 0.253], ["Al", -0.005, 5.363, 0.258], ["Ru", 1.484, 3.276, 0.579], ["Ru", 4.471, 3.282, 0.582], ["Ru", 7.457, 3.277, 0.585], ["Al", -0.009, 1.189, 0.895], ["Al", 5.961, 1.194, 0.897], ["Al", 2.982, 1.195, 0.906], ["Ru", 4.466, 14.016, 1.192], ["Ru", 1.491, 14.016, 1.192], ["Ru", -1.492, 14.018, 1.194], ["Al", -0.003, 11.932, 1.496], ["Al", 2.986, 11.931, 1.507], ["Al", 5.97, 11.935, 1.507], ["Ru", 1.496, 9.85, 1.83], ["Ru", 4.486, 9.85, 1.832], ["Ru", -1.49, 9.848, 1.837], ["Al", 3.004, 7.759, 2.088], ["Al", -0.001, 7.759, 2.093], ["Al", 5.971, 7.759, 2.093], ["Ru", 4.482, 5.657, 2.335], ["Ru", 1.498, 5.667, 2.337], ["Ru", 7.456, 5.663, 2.345], ["Al", 2.963, 3.572, 2.667], ["Al", -0.007, 3.576, 2.676], ["Al", 5.967, 3.576, 2.677], ["Ru", 1.47, 1.484, 2.985], ["Ru", 7.436, 1.482, 2.993], ["Ru", 4.471, 1.496, 2.997], ["Al", 5.942, 14.313, 3.275], ["Al", 0.003, 14.321, 3.276], ["Al", 2.963, 14.313, 3.287], ["Ru", 1.48, 12.217, 3.583], ["Ru", -1.49, 12.223, 3.594], ["Ru", 4.482, 12.225, 3.595], ["Al", 3.02, 10.153, 3.95], ["Al", -0.006, 10.158, 3.958], ["Al", 5.982, 10.153, 3.97], ["Ru", 1.518, 8.088, 4.156], ["Ru", -1.481, 8.077, 4.184], ["Ru", 4.504, 8.054, 4.189], ["Al", 0.015, 5.96, 4.38], ["Al", 3.006, 5.954, 4.387], ["Al", 5.976, 5.947, 4.406], ["Ru", 4.445, 3.875, 4.743], ["Ru", 7.448, 3.868, 4.774], ["Ru", 1.472, 3.87, 4.776], ["Al", 2.955, 1.821, 5.071], ["Al", -0.045, 1.796, 5.076], ["Al", 5.926, 1.824, 5.121], ["Ru", -1.527, 14.639, 5.338], ["Ru", 4.427, 14.636, 5.386], ["Ru", 1.468, 14.647, 5.401], ["Al", 2.946, 12.502, 5.575], ["Al", -0.018, 12.552, 5.642], ["Al", 6.014, 12.497, 5.643], ["Ru", 1.484, 10.456, 6.08], ["Ru", 4.521, 10.426, 6.114], ["Ru", -1.412, 10.473, 6.192], ["Al", 0.057, 8.373, 6.23], ["Al", 3.035, 8.374, 6.242], ["Al", 6.019, 8.374, 6.3], ["Ru", 1.544, 6.281, 6.448], ["Ru", 7.509, 6.266, 6.46], ["Ru", 4.524, 6.233, 6.514], ["Al", 5.925, 4.183, 6.771], ["Al", 0.004, 4.245, 6.81], ["Al", 2.934, 4.196, 6.831], ["Al", 2.881, 0.161, 7.269], ["Al", 5.93, 14.801, 7.3], ["Ru", 1.36, 2.171, 7.304], ["Ru", 4.342, 2.231, 7.326], ["Ru", 7.419, 2.216, 7.337], ["Al", 5.905, 0.174, 7.413], ["Ru", 4.369, 12.811, 7.615], ["Ru", 1.449, 12.877, 7.773], ["Ru", -1.339, 12.926, 7.901], ["Al", 2.938, 10.777, 8.115], ["Al", 6.018, 10.764, 8.241], ["Al", 0.126, 6.524, 8.374], ["Ru", -1.363, 8.54, 8.386], ["Al", 3.044, 6.393, 8.402], ["Ru", 0.106, 10.77, 8.419], ["Al", 6.089, 6.413, 8.421], ["Ru", 1.621, 8.596, 8.431], ["N", -0.104, 1.576, 8.517], ["Ru", 4.583, 8.502, 8.541], ["N", 0.141, 12.493, 9.287], ["Ru", 1.145, 0.453, 9.575], ["Al", 5.649, 13.271, 9.58], ["Ru", 3.025, 13.819, 9.6], ["N", 3.099, 9.297, 9.601], ["Ru", 5.117, 1.615, 9.644], ["Al", 2.686, 2.527, 9.664], ["Al", 0.555, 14.496, 9.676], ["N", -1.657, 10.324, 9.694], ["Ru", 0.06, 3.1, 9.769], ["Ru", 4.103, 4.596, 9.83], ["Al", 7.466, 0.944, 9.876], ["Al", 6.529, 3.735, 10.035], ["Ru", -1.191, 5.973, 10.337], ["Al", 1.465, 5.209, 10.378], ["Ru", 2.864, 7.405, 10.588], ["Al", 0.323, 7.988, 10.725], ["Al", 5.267, 6.66, 10.774], ["Ru", 6.764, 8.676, 10.817], ["Ru", 1.909, 10.07, 10.935], ["Al", 4.441, 9.42, 11.11], ["Ru", 5.997, 11.388, 11.15], ["Al", -0.502, 10.746, 11.185], ["Ru", 1.028, 12.76, 11.315], ["Al", 3.531, 12.158, 11.427], ["Al", -1.441, 13.599, 11.582], ["Ru", 5.038, 14.251, 11.697], ["Ru", 3.025, 0.783, 11.736], ["Al", 5.487, 0.05, 11.801], ["Al", 0.523, 1.464, 11.903], ["Al", 4.509, 2.847, 11.95], ["Ru", 6.994, 2.144, 11.995], ["Ru", 2.019, 3.509, 12.056], ["Al", -0.489, 4.23, 12.226], ["Ru", 5.949, 4.882, 12.375], ["Al", 3.442, 5.591, 12.452], ["Ru", 0.956, 6.331, 12.577], ["Al", 7.395, 7.01, 12.727], ["Ru", 4.894, 7.721, 12.912], ["Al", 2.402, 8.43, 12.943], ["Ru", -0.069, 9.094, 12.993], ["Al", 6.426, 9.794, 13.185], ["Ru", 3.937, 10.501, 13.244], ["Al", 1.463, 11.183, 13.332], ["Ru", -1.016, 11.885, 13.396], ["Al", 5.471, 12.557, 13.545], ["Ru", 2.973, 13.27, 13.627], ["Al", 0.509, 13.966, 13.636], ["Ru", -1.971, 14.681, 13.822], ["Al", 7.454, 0.454, 13.928], ["Ru", 4.964, 1.166, 13.984], ["Al", 2.484, 1.859, 14.036], ["Ru", 0.004, 2.546, 14.15], ["Al", 6.466, 3.228, 14.284], ["Ru", 3.972, 3.916, 14.317], ["Al", 1.491, 4.611, 14.412], ["Ru", -1.002, 5.314, 14.562], ["Al", 5.456, 5.984, 14.694], ["Ru", 2.954, 6.712, 14.782], ["Al", 0.455, 7.415, 14.892], ["Ru", 6.919, 8.103, 15.034], ["Al", 4.422, 8.83, 15.174], ["Ru", 1.937, 9.501, 15.207], ["Al", -0.54, 10.195, 15.312], ["Ru", 5.931, 10.89, 15.443], ["Al", 3.442, 11.575, 15.525], ["Ru", 0.954, 12.284, 15.586], ["Al", -1.512, 12.959, 15.69], ["Ru", 4.946, 13.665, 15.825], ["Al", 2.462, 14.367, 15.886]], "upper_crystal": {"fills_the_heights_above_A": 15.936, "vectors_A": [[-8.9491, 0.0, 0.0], [2.983, -14.9152, 0.0], [3.9774, 1.3921, 0.1989]], "atoms_A": [["Ru", 7.931, -1.244, 15.787], ["Al", 5.445, -0.548, 15.886]]}}, "notes_on_the_results": {"doubts": ["The host has changed its form, which the added resistance includes. With the guests taken out again, r²SCAN relaxes it to 0.41 eV a repeat above the clean form, where it has 1.31 fΩ m² against the clean form's 1.34.", "Fewer than two of the independent searches ended on a form that r²SCAN puts within 0.03 J/m² of this one, so a lower one may well exist."]}, "run_times": ["search for the boundary's low forms, on the learned potentials NEP89, PET-MAD-XS and PET-MAD, 5 runs: 7,584 to 7,678 s each on 32 vCPUs (AMD EPYC, Intel Xeon).", "anneals by molecular dynamics, and relaxations with a learned potential, and not DFT (318 atoms): 750 s on one shared H100.", "r²SCAN relaxation of a form of the boundary, in our DFT code, 20 runs (318 atoms): 19 to 32 s each on one H100.", "r²SCAN single points of the grains' perfect crystals, in our DFT code, 2 runs (2 atoms): 7 to 11 s each on one H200.", "r²SCAN relaxation of the clean boundary, in our DFT code (310 atoms): 16 s on one H200.", "relaxations of the guest in the perfect crystal's holes, on the learned potential PET-MAD (145 atoms): 63 s on 32 vCPUs (AMD EPYC).", "r²SCAN relaxation of the guest in the perfect crystal, in our DFT code (145 atoms): 253 s on 16 vCPUs (Intel Xeon 6975P-C).", "r²SCAN single point of the perfect supercell, in our DFT code, 2 runs (144 atoms): 10 to 57 s each on one H200.", "r²SCAN single point of the guest in the perfect crystal, in our DFT code (145 atoms): 77 s on one H100.", "PBEsol relaxation of the bulk, in our DFT code (2 atoms): 6 s on 16 vCPUs (AMD EPYC).", "PBEsol single point of the guest in the perfect crystal, in our DFT code (145 atoms): 43 s on one H100.", "PBEsol single point of the perfect supercell, in our DFT code (144 atoms): 30 s on one H200.", "RPBE relaxation of the bulk, in our DFT code (2 atoms): 6 s on 16 vCPUs (AMD EPYC).", "RPBE single point of the guest in the perfect crystal, in our DFT code (145 atoms): 39 s on one H100.", "RPBE single point of the perfect supercell, in our DFT code (144 atoms): 30 s on one H200.", "r²SCAN single point of the bicrystal with its guests, in our DFT code (318 atoms): 143 s on one H100.", "PBEsol single point of the bicrystal with its guests, in our DFT code (318 atoms): 81 s on one H100.", "PBEsol single points of the grains' perfect crystals, in our DFT code (2 atoms): 10 s on one H200.", "RPBE single point of the bicrystal with its guests, in our DFT code (318 atoms): 72 s on one H100.", "RPBE single points of the grains' perfect crystals, in our DFT code (2 atoms): 10 s on one H200.", "r²SCAN single point of the bicrystal, in our DFT code (310 atoms): 264 s on one H100.", "PBEsol single point of the bicrystal, in our DFT code (310 atoms): 63 s on one H200.", "RPBE single point of the bicrystal, in our DFT code (310 atoms): 69 s on one H200.", "r²SCAN transmission in our DFT code, 2 runs (458 to 462 atoms): 799 to 835 s each on one H100.", "PBEsol transmission in our DFT code (462 atoms): 737 s on one H100.", "LAK transmission in our DFT code (462 atoms): 883 s on one H100.", "r²SCAN transmission in our DFT code (458 atoms): 410 s on one H200.", "PBEsol transmission in our DFT code (458 atoms): 364 s on one H200.", "LAK transmission in our DFT code (458 atoms): 441 s on one H200.", "r²SCAN relaxation of the boundary with its guests taken out again, in our DFT code (310 atoms): 22 s on one H100."]}